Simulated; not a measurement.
{"material": "amorphous SiO₂/largely crystalline HfO₂ with an oxide layer of 75% B and 25% La", "family": "dipole layers between amorphous silica and largely crystalline hafnia", "design": {"dopant": "B", "codopant": "La", "share": 25}, "added_cations_1e14_per_cm2": {"B": 5.44, "La": 1.81}, "method": "Learned potentials made this structure. NEP89 quenched the two films, and PET-MAD relaxed them, and then, with every mass set to 25 u, melted the middle of the stack at 5000 K, held it at 3200 K for 4.5 ps, cooled it to 1400 K in 9 ps and then to 100 K, and relaxed it. r²SCAN at 500 eV (PAW, Γ point, dipole correction) then relaxed it for up to 12 steps, towards 0.12 eV/Å. Atoms tagged 0 stayed where the potentials put them, and those tagged 2 moved as one body. The undoped stacks' and crystalline oxides' values were calculated beforehand in the DFT code, with the same PAW files. A threshold shift is the vacuum step of a blank, which is the same stack with a layer of HfO₂, less this stack's.", "check_against_measurements": "This method missed its check: for six elements, differences between mean shifts were 0.32 V off, where 0.25 was allowed and predicting no change gives 0.44. That supports a large change's direction, and not its size. The other quantities are unchecked.", "limits": "There is no silicon channel, gate metal or fixed charge, and the layer was put at the interface by hand. The potentials have no explicit long-range electrostatics. PET-MAD's energies favour large dipoles more than r²SCAN's do, so it probably exaggerates differences between layers. The slab's free faces can set its gap. The melt's height is fixed by an assumed volume for each oxide, which the added thickness mostly repeats.", "note": "This is one small glass. Its step scatters from glass to glass by 0.6 to 1.2 V, depending on the layer, so only the mean of many is a prediction. A state's shares are as the DFT code divides it among the atoms, and another division would give other shares.", "zero_of_the_shifts": "The blank only adds HfO₂ to HfO₂, which should shift nothing, yet its vacuum step lies 0.26 ± 0.05 V from that of the stack with no layer, for an unknown cause. So the zero of these shifts is unsure by about that much, and those from the blank were mostly more negative than the measured ones.", "threshold_shift_of_all_cells_V": {"mean": -0.348, "standard_error": 0.078, "cells": 126, "mean_from_the_stack_with_no_layer": -0.085}, "r2SCAN": {"vacuum_step_hafnia_less_silica_eV": -0.795, "slab_gap_eV": 4.237, "highest_filled_state_shares": {"Si": 0.0, "O": 0.95, "Hf": 0.05, "La": 0.0, "B": 0.0}, "lowest_empty_state_shares": {"Si": 0.0, "O": 0.39, "Hf": 0.58, "La": 0.0, "B": 0.02}, "threshold_shift_V": -0.805, "largest_force_left_eV_per_angstrom": 0.09, "dopants": {"B": {"effective_coordination_number": 3.12, "oxygen_bond_angstrom": 1.39, "share_of_its_oxygens_on_Si": 0.0, "share_of_its_oxygens_on_Hf": 0.8}, "La": {"effective_coordination_number": 4.69, "oxygen_bond_angstrom": 2.388, "share_of_its_oxygens_on_Si": 0.44, "share_of_its_oxygens_on_Hf": 0.56}}, "Si_O_Si_bridges": 45, "oxygens_on_one_Si": 6, "O_O_bonds": 0}, "structure_from_the_learned_potentials": {"cell_angstrom": [10.5, 10.5, 29.0], "elements": "Si Si Si Si O Si O O O O O O O O Si O Si O O O O Si Si O Si O Si Si O Si O Si O O Si O O Si Si O Si O O O Si O Si O O O O O O O O Si O O O Si O O O O O O Si O O O Si O O O O Hf Hf Hf O O Hf O Hf O Hf O O Hf O O Hf Hf O O Hf Hf O O Hf Hf O O O O Hf O O Hf O Hf O O Hf O O O O O O O Hf O O O O Hf Hf O O O O O Hf Hf O O O O O O O O Hf Hf La O B B B O O O La O O B O O B O O O O B", "tags": "10110101010010101001100110010000001010010001110011011111001011010101111012222222211112211112212111111122111221212121221211121121221112221212222211111111111111111111", "positions_angstrom": [[4.632, 9.228, 11.956], [0.029, 0.477, 6.308], [2.029, 10.337, 12.551], [1.363, 1.045, 9.942], [0.359, 4.674, 5.668], [7.182, 2.82, 11.099], [9.82, 3.483, 7.69], [7.577, 1.248, 11.347], [0.684, 6.24, 7.878], [3.577, 9.936, 12.987], [0.181, 1.954, 5.656], [3.672, 9.9, 7.96], [0.096, 7.374, 10.193], [10.15, 7.222, 5.679], [4.791, 3.826, 9.564], [7.643, 7.976, 5.757], [10.369, 6.045, 9.274], [6.54, 6.491, 7.555], [8.519, 3.264, 5.388], [6.003, 10.493, 9.302], [3.997, 5.154, 12.739], [5.299, 6.483, 8.567], [2.772, 0.63, 7.358], [1.106, 0.602, 13.612], [7.072, 10.4, 10.546], [7.267, 3.893, 7.61], [9.726, 9.904, 8.828], [3.338, 3.736, 12.084], [4.418, 3.445, 8.059], [9.18, 8.419, 6.184], [9.658, 9.838, 5.508], [4.358, 3.107, 6.488], [4.987, 6.878, 5.476], [2.139, 1.494, 8.586], [0.446, 3.6, 11.264], [1.559, 10.446, 6.516], [4.67, 7.663, 12.363], [0.732, 6.16, 6.248], [6.57, 6.749, 5.967], [5.284, 7.995, 9.096], [3.713, 6.039, 6.139], [9.44, 8.628, 7.803], [3.912, 6.239, 7.743], [5.806, 2.797, 10.258], [4.706, 9.494, 9.14], [2.253, 6.761, 11.655], [8.556, 4.02, 8.565], [9.779, 0.637, 7.752], [3.905, 9.49, 10.531], [1.742, 3.682, 12.28], [2.232, 6.563, 5.746], [0.363, 2.234, 10.379], [5.434, 5.327, 9.675], [10.299, 6.782, 12.737], [8.272, 3.358, 10.01], [0.778, 7.498, 11.701], [7.074, 5.351, 5.317], [8.817, 5.601, 8.888], [7.015, 3.501, 12.569], [9.993, 3.36, 6.079], [0.431, 4.828, 10.215], [2.254, 0.818, 11.253], [3.708, 4.437, 5.791], [0.591, 10.134, 9.646], [3.584, 1.677, 6.4], [9.749, 3.489, 12.336], [7.146, 3.866, 5.985], [3.462, 3.771, 10.47], [4.296, 2.782, 12.929], [8.477, 9.864, 9.908], [3.429, 6.71, 12.757], [5.812, 2.971, 5.755], [8.345, 1.084, 17.477], [0.718, 6.651, 23.631], [7.721, 6.65, 23.624], [4.221, 0.032, 22.153], [5.97, 2.696, 23.253], [7.72, 0.033, 22.155], [5.97, 4.167, 21.861], [9.472, 6.695, 21.668], [9.469, 2.696, 23.26], [2.516, 6.152, 17.576], [3.95, 9.38, 18.432], [9.116, 5.302, 17.629], [6.581, 0.862, 16.432], [5.971, 6.694, 21.668], [9.471, 4.167, 21.869], [3.466, 2.294, 16.521], [2.203, 8.581, 19.043], [4.438, 2.794, 20.051], [5.565, 3.989, 14.034], [7.721, 5.281, 22.15], [7.716, 3.844, 23.681], [0.712, 5.453, 19.962], [0.721, 5.283, 22.156], [2.622, 5.704, 15.72], [3.908, 4.163, 15.509], [0.745, 5.154, 15.499], [0.025, 3.577, 16.489], [2.532, 1.532, 19.579], [10.311, 3.024, 18.493], [9.324, 3.065, 15.075], [2.467, 1.447, 21.671], [2.469, 9.42, 21.869], [9.244, 1.308, 19.261], [0.714, 0.727, 19.842], [4.059, 5.145, 19.83], [0.718, 0.034, 22.156], [5.972, 1.444, 21.67], [6.08, 6.239, 19.173], [2.466, 6.698, 21.672], [5.731, 2.518, 17.674], [4.22, 5.282, 22.152], [4.1, 8.653, 16.588], [4.222, 6.648, 23.626], [7.94, 2.825, 19.631], [9.469, 9.418, 21.864], [4.221, 3.841, 23.679], [5.777, 0.062, 18.096], [5.971, 9.416, 21.864], [6.153, 1.54, 19.568], [2.918, 3.391, 18.467], [7.68, 5.415, 20.08], [0.72, 1.401, 23.631], [4.589, 7.604, 19.243], [9.402, 4.557, 19.496], [2.47, 2.695, 23.256], [1.569, 2.485, 16.055], [7.719, 9.092, 23.681], [0.717, 9.093, 23.682], [3.001, 0.74, 17.802], [2.898, 6.977, 14.25], [2.452, 6.714, 19.444], [2.469, 7.946, 23.258], [4.221, 9.09, 23.68], [0.72, 3.844, 23.683], [7.684, 0.256, 20.053], [7.72, 1.401, 23.63], [4.125, 0.246, 20.056], [4.219, 1.399, 23.625], [2.47, 4.168, 21.867], [9.47, 1.447, 21.674], [5.97, 7.944, 23.253], [9.469, 7.945, 23.254], [9.045, 5.268, 13.738], [7.849, 10.471, 14.718], [8.154, 6.237, 17.152], [3.852, 3.831, 19.406], [6.834, 6.802, 14.929], [7.446, 7.056, 17.986], [4.834, 1.382, 15.49], [1.143, 9.03, 12.099], [9.535, 1.384, 13.56], [7.472, 8.015, 14.304], [5.958, 4.854, 17.733], [5.241, 8.328, 15.992], [6.172, 9.362, 15.729], [5.607, 7.081, 15.637], [6.132, 3.71, 17.048], [6.584, 3.498, 15.76], [6.218, 9.642, 11.743], [6.6, 5.742, 13.967], [7.968, 6.249, 15.803], [7.258, 9.239, 14.813]]}, "structure_after_r2SCAN": {"cell_angstrom": [10.5, 10.5, 29.0], "elements": "Si Si Si Si O Si O O O O O O O O Si O Si O O O O Si Si O Si O Si Si O Si O Si O O Si O O Si Si O Si O O O Si O Si O O O O O O O O Si O O O Si O O O O O O Si O O O Si O O O O Hf Hf Hf O O Hf O Hf O Hf O O Hf O O Hf Hf O O Hf Hf O O Hf Hf O O O O Hf O O Hf O Hf O O Hf O O O O O O O Hf O O O O Hf Hf O O O O O Hf Hf O O O O O O O O Hf Hf La O B B B O O O La O O B O O B O O O O B", "tags": "10110101010010101001100110010000001010010001110011011111001011010101111012222222211112211112212111111122111221212121221211121121221112221212222211111111111111111111", "positions_angstrom": [[4.638, 9.203, 11.931], [0.029, 0.477, 6.308], [2.052, 10.307, 12.535], [1.372, 1.027, 9.94], [0.359, 4.674, 5.668], [7.18, 2.808, 11.078], [9.82, 3.483, 7.69], [7.57, 1.235, 11.321], [0.684, 6.24, 7.878], [3.601, 9.914, 12.972], [0.181, 1.954, 5.656], [3.672, 9.9, 7.96], [0.089, 7.371, 10.167], [10.15, 7.222, 5.679], [4.79, 3.829, 9.557], [7.643, 7.976, 5.757], [10.37, 6.036, 9.267], [6.54, 6.491, 7.555], [8.519, 3.264, 5.388], [6.005, 10.496, 9.281], [3.98, 5.13, 12.673], [5.299, 6.483, 8.567], [2.772, 0.63, 7.358], [1.121, 0.563, 13.591], [7.068, 10.388, 10.527], [7.267, 3.893, 7.61], [9.726, 9.904, 8.828], [3.316, 3.714, 12.03], [4.418, 3.445, 8.059], [9.18, 8.419, 6.184], [9.658, 9.838, 5.508], [4.358, 3.107, 6.488], [4.987, 6.878, 5.476], [2.139, 1.494, 8.586], [0.43, 3.577, 11.237], [1.559, 10.446, 6.516], [4.667, 7.633, 12.304], [0.732, 6.16, 6.248], [6.57, 6.749, 5.967], [5.292, 7.996, 9.087], [3.713, 6.039, 6.139], [9.44, 8.628, 7.803], [3.912, 6.239, 7.743], [5.806, 2.791, 10.233], [4.711, 9.492, 9.13], [2.265, 6.728, 11.545], [8.556, 4.02, 8.565], [9.779, 0.637, 7.752], [3.906, 9.481, 10.514], [1.725, 3.664, 12.243], [2.232, 6.563, 5.746], [0.356, 2.201, 10.368], [5.436, 5.328, 9.674], [10.329, 6.752, 12.692], [8.276, 3.34, 9.995], [0.8, 7.474, 11.659], [7.074, 5.351, 5.317], [8.817, 5.601, 8.888], [7.012, 3.491, 12.536], [9.993, 3.36, 6.079], [0.423, 4.801, 10.185], [2.273, 0.797, 11.24], [3.708, 4.437, 5.791], [0.594, 10.119, 9.637], [3.584, 1.677, 6.4], [9.725, 3.461, 12.29], [7.146, 3.866, 5.985], [3.44, 3.77, 10.422], [4.278, 2.751, 12.851], [8.476, 9.852, 9.898], [3.415, 6.684, 12.673], [5.812, 2.971, 5.755], [8.264, 1.07, 17.328], [0.622, 6.658, 23.474], [7.626, 6.658, 23.467], [4.125, 0.039, 21.997], [5.874, 2.704, 23.097], [7.625, 0.041, 21.998], [5.875, 4.174, 21.704], [9.377, 6.703, 21.512], [9.374, 2.703, 23.104], [2.429, 6.131, 17.437], [3.822, 9.373, 18.272], [9.021, 5.297, 17.508], [6.504, 0.836, 16.304], [5.876, 6.702, 21.511], [9.376, 4.175, 21.713], [3.395, 2.305, 16.383], [2.072, 8.573, 18.856], [4.338, 2.793, 19.907], [5.52, 3.975, 13.966], [7.625, 5.289, 21.994], [7.621, 3.851, 23.524], [0.615, 5.447, 19.81], [0.625, 5.291, 22.0], [2.512, 5.688, 15.587], [3.831, 4.177, 15.393], [0.624, 5.159, 15.377], [-0.058, 3.585, 16.397], [2.436, 1.545, 19.423], [10.235, 3.008, 18.39], [9.241, 3.046, 15.008], [2.372, 1.455, 21.514], [2.374, 9.427, 21.713], [9.152, 1.275, 19.115], [0.63, 0.706, 19.705], [3.954, 5.147, 19.694], [0.623, 0.041, 22.0], [5.877, 1.452, 21.514], [5.988, 6.27, 19.068], [2.371, 6.706, 21.516], [5.658, 2.506, 17.56], [4.125, 5.29, 21.996], [4.004, 8.629, 16.438], [4.126, 6.656, 23.47], [7.848, 2.793, 19.485], [9.374, 9.426, 21.708], [4.126, 3.849, 23.522], [5.681, 0.039, 17.945], [5.876, 9.424, 21.707], [6.054, 1.524, 19.425], [2.851, 3.396, 18.3], [7.579, 5.398, 19.932], [0.624, 1.409, 23.475], [4.467, 7.624, 19.116], [9.3, 4.54, 19.369], [2.375, 2.703, 23.1], [1.493, 2.53, 15.923], [7.623, 9.1, 23.525], [0.622, 9.101, 23.525], [2.904, 0.747, 17.646], [2.828, 6.973, 14.137], [2.343, 6.72, 19.296], [2.374, 7.954, 23.101], [4.125, 9.098, 23.524], [0.625, 3.852, 23.527], [7.584, 0.236, 19.897], [7.625, 1.409, 23.474], [4.012, 0.236, 19.897], [4.124, 1.407, 23.469], [2.375, 4.176, 21.711], [9.374, 1.454, 21.518], [5.875, 7.952, 23.097], [9.374, 7.953, 23.098], [9.002, 5.262, 13.666], [7.784, 10.444, 14.583], [8.068, 6.243, 17.041], [3.768, 3.837, 19.26], [6.764, 6.794, 14.807], [7.357, 7.06, 17.875], [4.797, 1.443, 15.344], [1.185, 8.998, 12.066], [9.539, 1.342, 13.531], [7.389, 8.005, 14.161], [5.855, 4.849, 17.668], [5.148, 8.318, 15.837], [6.061, 9.362, 15.559], [5.527, 7.07, 15.498], [6.06, 3.718, 16.973], [6.534, 3.545, 15.693], [6.221, 9.619, 11.713], [6.548, 5.725, 13.857], [7.894, 6.274, 15.691], [7.168, 9.224, 14.672]]}, "run_times": ["melt and quench of 2 cells with the learned potential PET-MAD, 64 runs (164 atoms): 2,804 to 8,060 s each on 4 vCPUs (AMD EPYC, Intel Xeon).", "r²SCAN relaxation, 128 runs (164 atoms): 140 to 1,223 s each on 16 vCPUs (AMD EPYC, Intel Xeon).", "HSE06 single point, 4 runs (164 atoms): 433 to 554 s each on 16 vCPUs (AMD EPYC)."]}